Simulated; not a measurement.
{"formula": "Cs2SrCl4", "space_group": "Pbam", "property": "relaxed structure and formation energy", "method": {"name": "r²SCAN+rVV10", "program": "dft"}, "notes": ["A learned potential took the relaxation's first steps, and DFT finished it. No distortion of lower symmetry was looked for, except any that an order of spins or orbitals brings, so the crystal may be unstable against one.", "The hull is built from a list of measured and predicted phases of these elements, in the same method. Most of those were relaxed by a learned potential and then loosely by DFT, which in a few left the potential's cell as it was.", "A label such as Cl1 counts that element's sites, in the structure's order.", "The formation energy is relative to bcc Cs, fcc Sr (ferromagnetic in r²SCAN+rVV10, unlike the real metal; the moments lower that metal by about 8 meV per Sr atom) and Cl₂ molecules.", "The gap of a halide in r²SCAN+rVV10 is typically 25 to 35% too narrow, by our tests."], "values": {"formation_energy_eV_per_atom": -2.573, "energy_above_hull_meV_per_atom": 33, "cohesive_energy_eV_per_atom": 3.82, "band_gap_eV": 5.39, "gap_is_direct": true, "least_direct_gap_eV": 5.39, "density_g_per_cm3": 3.18, "volume_Å3_per_atom": 36.89, "magnetic_order": "none", "dimensions_of_bonding": 3, "is_polar": false, "nearest_neighbours_Å": {"Sr–Cl": 2.84, "Cs–Cl": 3.38}, "neighbours": {"Cs": "7 Cl at 3.38 to 3.76 Å", "Sr": "6 Cl (2 at 2.84 and 4 at 2.96 Å) [SrCl₆ octahedron, angles 79 to 101°]", "Cl1": "2 Sr at 2.96 Å (101° apart) and 3 Cs (1 at 3.51, 1 at 3.61 and 1 at 3.76 Å)", "Cl2": "1 Sr at 2.84 Å and 4 Cs at 3.38 Å"}, "lowest_mixture_of_other_formulas": [{"formula": "CsSr2Cl5", "space_group": "P2_1/c", "share_of_atoms": 0.571, "formation_energy_eV_per_atom": -2.806, "structure_is_by_analogy": true}, {"formula": "CsCl", "space_group": "Pm-3m", "share_of_atoms": 0.429, "formation_energy_eV_per_atom": -2.341, "structure_is_from": "the Materials Project"}], "energy_above_that_mixture_meV_per_atom": 33}, "structure": {"cell": {"a": 8.53, "b": 13.259, "c": 4.567}, "sites": [["Cs", "4g", 0.07, 0.325, 0], ["Sr", "2b", 0, 0, 0.5], ["Cl", "4g", 0.2029, 0.0549, 0], ["Cl", "4h", 0.1395, 0.8058, 0.5]], "relaxed_in": "r²SCAN+rVV10", "before_relaxation": {"source": "a calculated one from the Alexandria database", "space_group": "Pbam", "cell": {"a": 8.537, "b": 14.082, "c": 4.629}, "sites": [["Cs", "4g", 0.0694, 0.3218, 0], ["Sr", "2b", 0, 0, 0.5], ["Cl", "4g", 0.2086, 0.0474, 0], ["Cl", "4h", 0.1321, 0.8124, 0.5]]}}, "notes_on_the_results": {"notes": ["Through its 6 Cl, Sr shares edges with 2 Sr. That count leaves out Cs.", "Another structure of this formula, one built by analogy with a form of Cs₂CaCl₄, in space group I4/mmm, lies 7 meV per atom above the crystal.", "No moments survive from a start with parallel spins.", "The band gap is direct, at Γ."], "on_the_method": {"known_error": "On compounds with a large volume per atom in our tests, it missed measured formation enthalpies by 0.06 eV per atom and volumes by 1.7% on average. Its competing phases and elements may have used any of our builds. Put on one zero, their energies agreed within 0.13 meV per atom in nine of ten, but about one magnetic run in fifty ended in another state."}}, "run_times": {"relaxation_and_ground_state": ["The learned potential PET-MAD, first guess at the structure, which DFT may not use (14 atoms): 12 s on 4 vCPUs (AMD EPYC).", "r²SCAN+rVV10 single point (14 atoms, 24 k-points, spin-polarised): 27 s on 4 vCPUs (Intel Xeon).", "r²SCAN+rVV10 relaxation, 2 runs (14 atoms): 6 s (72 k-points, 2 steps) and 13 s (24 k-points, 6 steps) on 16 vCPUs.", "r²SCAN+rVV10 single point with band energies (14 atoms, 24 k-points, bands at 54 k-points): 24 s on 16 vCPUs (Intel Xeon).", "r²SCAN+rVV10 single point with band energies (14 atoms, 24 k-points, bands at 4 k-points): 21 s on 4 vCPUs (Intel Xeon).", "Together these used 15 vCPU-minutes."]}}